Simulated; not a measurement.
{"series": "A free film of a compound in the phase rutile (P4₂/mnm) with (110) faces, 6 layers of cations thick, in a 2×1 cell, at its crystal's own lattice, bare, doped with 1 × (2 Al for the host's cation and 1 O vacancy) in the cell", "what_changes": "the compound", "about": "These values are gathered from the members' own records, and the series may have further members that aren't given here. A pair of members is compared in the methods that have both. The methods disagree on it if two put it in opposite orders, each by more than any stated margin, and it's otherwise too close to tell if one is within that margin. Signs are counted likewise. A percentage is null where the mean size is within the margin. Agreement between methods doesn't show that they're right.", "quantities": [{"quantity": "the segregation energy from the middle to the top layer, in eV for each atom of the first-named dopant", "methods_and_checks": ["Single points, in VASP unless another code is named, on r²SCAN+rVV10 structures that the learned potential PET-MAD searched, at 0 K with static nuclei. One-shot HSE06 is HSE06's energy and levels on r²SCAN+rVV10's orbitals, without self-consistency. Each member is in the lowest form that was found to keep its phase and its dopants' depth, and their sites in those needn't be alike. r²SCAN+rVV10's segregation energies, against 4 estimated from annealed surfaces (Y in ZrO2 and Al2O3, Ca in MgO and Mg in Al2O3): 143% off on average (our mark is 50%), and 3 are too large in size; 4 of 4 have the right sign. This missed our marks. Their trends across dopants, and the solution energies, are unchecked. A search with twice the effort, from another seed, found a lower form, by over 0.05 eV a cell, in 3 of 35 of the dopants' depths that keep their phase. The largest gain was 1.05 eV a cell, or 70% of their mean solution energy."], "members": [{"member": "TiO2", "r²SCAN+rVV10": -0.101, "r²SCAN": -0.083, "PBEsol": -0.035, "LDA": -0.003, "one-shot HSE06": -0.077}, {"member": "SnO2", "r²SCAN+rVV10": -0.313, "r²SCAN": -0.287, "PBEsol": -0.189, "LDA": -0.167, "one-shot HSE06": -0.3}, {"member": "GeO2", "r²SCAN+rVV10": -0.549, "r²SCAN": -0.484, "PBEsol": -0.427, "LDA": -0.492, "one-shot HSE06": -0.459}], "agreement": {"margin": 0.03, "all methods": {"on_each_member's_sign": {"agree": 2, "disagree": 0, "too_close_to_tell": 1}, "on_each_pair's_order": {"agree": 3, "disagree": 0}}, "r²SCAN against r²SCAN+rVV10": {"on_each_member's_sign": {"agree": 3, "disagree": 0}, "on_each_pair's_order": {"agree": 3, "disagree": 0}, "mean_difference": 0.0363, "mean_absolute_difference_as_percent_of_the_mean_size": 11.3, "mean_absolute_difference_in_changes_between_members_as_percent_of_their_mean_size": 10.5}, "PBEsol against r²SCAN+rVV10": {"on_each_member's_sign": {"agree": 3, "disagree": 0}, "on_each_pair's_order": {"agree": 3, "disagree": 0}, "mean_difference": 0.104, "mean_absolute_difference_as_percent_of_the_mean_size": 32.4, "mean_absolute_difference_in_changes_between_members_as_percent_of_their_mean_size": 12.9}, "LDA against r²SCAN+rVV10": {"on_each_member's_sign": {"agree": 2, "disagree": 0, "too_close_to_tell": 1}, "on_each_pair's_order": {"agree": 3, "disagree": 0}, "mean_difference": 0.1, "mean_absolute_difference_as_percent_of_the_mean_size": 31.3, "mean_absolute_difference_in_changes_between_members_as_percent_of_their_mean_size": 19.9}, "one-shot HSE06 against r²SCAN+rVV10": {"on_each_member's_sign": {"agree": 3, "disagree": 0}, "on_each_pair's_order": {"agree": 3, "disagree": 0}, "mean_difference": 0.0423, "mean_absolute_difference_as_percent_of_the_mean_size": 13.2, "mean_absolute_difference_in_changes_between_members_as_percent_of_their_mean_size": 17.2}}}, {"quantity": "the segregation energy from the middle to the second layer, in eV for each atom of the first-named dopant", "methods_and_checks": ["Single points, in VASP unless another code is named, on r²SCAN+rVV10 structures that the learned potential PET-MAD searched, at 0 K with static nuclei. One-shot HSE06 is HSE06's energy and levels on r²SCAN+rVV10's orbitals, without self-consistency. Each member is in the lowest form that was found to keep its phase and its dopants' depth, and their sites in those needn't be alike. r²SCAN+rVV10's segregation energies, against 4 estimated from annealed surfaces (Y in ZrO2 and Al2O3, Ca in MgO and Mg in Al2O3): 143% off on average (our mark is 50%), and 3 are too large in size; 4 of 4 have the right sign. This missed our marks. Their trends across dopants, and the solution energies, are unchecked. A search with twice the effort, from another seed, found a lower form, by over 0.05 eV a cell, in 3 of 35 of the dopants' depths that keep their phase. The largest gain was 1.05 eV a cell, or 70% of their mean solution energy."], "members": [{"member": "TiO2", "r²SCAN+rVV10": 0.032, "r²SCAN": 0.036, "PBEsol": 0.034, "LDA": 0.028, "one-shot HSE06": 0.038}, {"member": "SnO2", "r²SCAN+rVV10": 0.101, "r²SCAN": 0.103, "PBEsol": 0.095, "LDA": 0.109, "one-shot HSE06": 0.123}, {"member": "GeO2", "r²SCAN+rVV10": -0.133, "r²SCAN": -0.155, "PBEsol": -0.176, "LDA": -0.094, "one-shot HSE06": -0.181}], "agreement": {"margin": 0.03, "all methods": {"on_each_member's_sign": {"agree": 2, "disagree": 0, "too_close_to_tell": 1}, "on_each_pair's_order": {"agree": 3, "disagree": 0}}, "r²SCAN against r²SCAN+rVV10": {"on_each_member's_sign": {"agree": 3, "disagree": 0}, "on_each_pair's_order": {"agree": 3, "disagree": 0}, "mean_difference": -0.00533, "mean_absolute_difference_as_percent_of_the_mean_size": 10.5, "mean_absolute_difference_in_changes_between_members_as_percent_of_their_mean_size": 11.1}, "PBEsol against r²SCAN+rVV10": {"on_each_member's_sign": {"agree": 3, "disagree": 0}, "on_each_pair's_order": {"agree": 3, "disagree": 0}, "mean_difference": -0.0157, "mean_absolute_difference_as_percent_of_the_mean_size": 19.2, "mean_absolute_difference_in_changes_between_members_as_percent_of_their_mean_size": 19.2}, "LDA against r²SCAN+rVV10": {"on_each_member's_sign": {"agree": 2, "disagree": 0, "too_close_to_tell": 1}, "on_each_pair's_order": {"agree": 3, "disagree": 0}, "mean_difference": 0.0143, "mean_absolute_difference_as_percent_of_the_mean_size": 19.2, "mean_absolute_difference_in_changes_between_members_as_percent_of_their_mean_size": 18.4}, "one-shot HSE06 against r²SCAN+rVV10": {"on_each_member's_sign": {"agree": 3, "disagree": 0}, "on_each_pair's_order": {"agree": 3, "disagree": 0}, "mean_difference": -0.00667, "mean_absolute_difference_as_percent_of_the_mean_size": 28.6, "mean_absolute_difference_in_changes_between_members_as_percent_of_their_mean_size": 29.9}}}, {"quantity": "the segregation energy from the second to the top layer, in eV for each atom of the first-named dopant", "methods_and_checks": ["Single points, in VASP unless another code is named, on r²SCAN+rVV10 structures that the learned potential PET-MAD searched, at 0 K with static nuclei. One-shot HSE06 is HSE06's energy and levels on r²SCAN+rVV10's orbitals, without self-consistency. Each member is in the lowest form that was found to keep its phase and its dopants' depth, and their sites in those needn't be alike. r²SCAN+rVV10's segregation energies, against 4 estimated from annealed surfaces (Y in ZrO2 and Al2O3, Ca in MgO and Mg in Al2O3): 143% off on average (our mark is 50%), and 3 are too large in size; 4 of 4 have the right sign. This missed our marks. Their trends across dopants, and the solution energies, are unchecked. A search with twice the effort, from another seed, found a lower form, by over 0.05 eV a cell, in 3 of 35 of the dopants' depths that keep their phase. The largest gain was 1.05 eV a cell, or 70% of their mean solution energy."], "members": [{"member": "TiO2", "r²SCAN+rVV10": -0.133, "r²SCAN": -0.119, "PBEsol": -0.07, "LDA": -0.031, "one-shot HSE06": -0.115}, {"member": "SnO2", "r²SCAN+rVV10": -0.414, "r²SCAN": -0.39, "PBEsol": -0.284, "LDA": -0.276, "one-shot HSE06": -0.423}, {"member": "GeO2", "r²SCAN+rVV10": -0.416, "r²SCAN": -0.329, "PBEsol": -0.251, "LDA": -0.398, "one-shot HSE06": -0.278}], "agreement": {"margin": 0.03, "all methods": {"on_each_member's_sign": {"agree": 3, "disagree": 0}, "on_each_pair's_order": {"agree": 2, "disagree": 1}}, "r²SCAN against r²SCAN+rVV10": {"on_each_member's_sign": {"agree": 3, "disagree": 0}, "on_each_pair's_order": {"agree": 2, "disagree": 0, "too_close_to_tell": 1}, "mean_difference": 0.0417, "mean_absolute_difference_as_percent_of_the_mean_size": 13.0, "mean_absolute_difference_in_changes_between_members_as_percent_of_their_mean_size": 25.8}, "PBEsol against r²SCAN+rVV10": {"on_each_member's_sign": {"agree": 3, "disagree": 0}, "on_each_pair's_order": {"agree": 2, "disagree": 0, "too_close_to_tell": 1}, "mean_difference": 0.119, "mean_absolute_difference_as_percent_of_the_mean_size": 37.2, "mean_absolute_difference_in_changes_between_members_as_percent_of_their_mean_size": 36.0}, "LDA against r²SCAN+rVV10": {"on_each_member's_sign": {"agree": 3, "disagree": 0}, "on_each_pair's_order": {"agree": 2, "disagree": 0, "too_close_to_tell": 1}, "mean_difference": 0.086, "mean_absolute_difference_as_percent_of_the_mean_size": 26.8, "mean_absolute_difference_in_changes_between_members_as_percent_of_their_mean_size": 42.4}, "one-shot HSE06 against r²SCAN+rVV10": {"on_each_member's_sign": {"agree": 3, "disagree": 0}, "on_each_pair's_order": {"agree": 2, "disagree": 0, "too_close_to_tell": 1}, "mean_difference": 0.049, "mean_absolute_difference_as_percent_of_the_mean_size": 17.1, "mean_absolute_difference_in_changes_between_members_as_percent_of_their_mean_size": 51.9}}}, {"quantity": "the solution energy in the middle, against the dopants' and the host's own compounds, in eV for each atom of the first-named dopant", "methods_and_checks": ["Single points, in VASP unless another code is named, on r²SCAN+rVV10 structures that the learned potential PET-MAD searched, at 0 K with static nuclei. One-shot HSE06 is HSE06's energy and levels on r²SCAN+rVV10's orbitals, without self-consistency. Each member is in the lowest form that was found to keep its phase and its dopants' depth, and their sites in those needn't be alike. r²SCAN+rVV10's segregation energies, against 4 estimated from annealed surfaces (Y in ZrO2 and Al2O3, Ca in MgO and Mg in Al2O3): 143% off on average (our mark is 50%), and 3 are too large in size; 4 of 4 have the right sign. This missed our marks. Their trends across dopants, and the solution energies, are unchecked. A search with twice the effort, from another seed, found a lower form, by over 0.05 eV a cell, in 3 of 35 of the dopants' depths that keep their phase. The largest gain was 1.05 eV a cell, or 70% of their mean solution energy."], "members": [{"member": "TiO2", "r²SCAN+rVV10": 0.983, "r²SCAN": 0.934, "PBEsol": 0.91, "LDA": 0.951, "one-shot HSE06": 0.906}, {"member": "SnO2", "r²SCAN+rVV10": 1.138, "r²SCAN": 1.057, "PBEsol": 0.969, "LDA": 1.121, "one-shot HSE06": 1.039}, {"member": "GeO2", "r²SCAN+rVV10": 0.79, "r²SCAN": 0.72, "PBEsol": 0.703, "LDA": 0.787, "one-shot HSE06": 0.696}], "agreement": {"margin": 0.03, "all methods": {"on_each_member's_sign": {"agree": 3, "disagree": 0}, "on_each_pair's_order": {"agree": 3, "disagree": 0}}, "r²SCAN against r²SCAN+rVV10": {"on_each_member's_sign": {"agree": 3, "disagree": 0}, "on_each_pair's_order": {"agree": 3, "disagree": 0}, "mean_difference": -0.0667, "mean_absolute_difference_as_percent_of_the_mean_size": 6.9, "mean_absolute_difference_in_changes_between_members_as_percent_of_their_mean_size": 9.2}, "PBEsol against r²SCAN+rVV10": {"on_each_member's_sign": {"agree": 3, "disagree": 0}, "on_each_pair's_order": {"agree": 3, "disagree": 0}, "mean_difference": -0.11, "mean_absolute_difference_as_percent_of_the_mean_size": 11.3, "mean_absolute_difference_in_changes_between_members_as_percent_of_their_mean_size": 27.6}, "LDA against r²SCAN+rVV10": {"on_each_member's_sign": {"agree": 3, "disagree": 0}, "on_each_pair's_order": {"agree": 3, "disagree": 0}, "mean_difference": -0.0173, "mean_absolute_difference_as_percent_of_the_mean_size": 1.8, "mean_absolute_difference_in_changes_between_members_as_percent_of_their_mean_size": 8.3}, "one-shot HSE06 against r²SCAN+rVV10": {"on_each_member's_sign": {"agree": 3, "disagree": 0}, "on_each_pair's_order": {"agree": 3, "disagree": 0}, "mean_difference": -0.09, "mean_absolute_difference_as_percent_of_the_mean_size": 9.3, "mean_absolute_difference_in_changes_between_members_as_percent_of_their_mean_size": 6.3}}}, {"quantity": "the solution energy in the top layer, against the dopants' and the host's own compounds, in eV for each atom of the first-named dopant", "methods_and_checks": ["Single points, in VASP unless another code is named, on r²SCAN+rVV10 structures that the learned potential PET-MAD searched, at 0 K with static nuclei. One-shot HSE06 is HSE06's energy and levels on r²SCAN+rVV10's orbitals, without self-consistency. Each member is in the lowest form that was found to keep its phase and its dopants' depth, and their sites in those needn't be alike. r²SCAN+rVV10's segregation energies, against 4 estimated from annealed surfaces (Y in ZrO2 and Al2O3, Ca in MgO and Mg in Al2O3): 143% off on average (our mark is 50%), and 3 are too large in size; 4 of 4 have the right sign. This missed our marks. Their trends across dopants, and the solution energies, are unchecked. A search with twice the effort, from another seed, found a lower form, by over 0.05 eV a cell, in 3 of 35 of the dopants' depths that keep their phase. The largest gain was 1.05 eV a cell, or 70% of their mean solution energy."], "members": [{"member": "TiO2", "r²SCAN+rVV10": 0.882, "r²SCAN": 0.85, "PBEsol": 0.874, "LDA": 0.948, "one-shot HSE06": 0.829}, {"member": "SnO2", "r²SCAN+rVV10": 0.824, "r²SCAN": 0.77, "PBEsol": 0.78, "LDA": 0.954, "one-shot HSE06": 0.74}, {"member": "GeO2", "r²SCAN+rVV10": 0.242, "r²SCAN": 0.236, "PBEsol": 0.276, "LDA": 0.295, "one-shot HSE06": 0.237}], "agreement": {"margin": 0.03, "all methods": {"on_each_member's_sign": {"agree": 3, "disagree": 0}, "on_each_pair's_order": {"agree": 2, "disagree": 0, "too_close_to_tell": 1}}, "r²SCAN against r²SCAN+rVV10": {"on_each_member's_sign": {"agree": 3, "disagree": 0}, "on_each_pair's_order": {"agree": 3, "disagree": 0}, "mean_difference": -0.0307, "mean_absolute_difference_as_percent_of_the_mean_size": 4.7, "mean_absolute_difference_in_changes_between_members_as_percent_of_their_mean_size": 7.5}, "PBEsol against r²SCAN+rVV10": {"on_each_member's_sign": {"agree": 3, "disagree": 0}, "on_each_pair's_order": {"agree": 3, "disagree": 0}, "mean_difference": -0.006, "mean_absolute_difference_as_percent_of_the_mean_size": 4.4, "mean_absolute_difference_in_changes_between_members_as_percent_of_their_mean_size": 12.2}, "LDA against r²SCAN+rVV10": {"on_each_member's_sign": {"agree": 3, "disagree": 0}, "on_each_pair's_order": {"agree": 2, "disagree": 0, "too_close_to_tell": 1}, "mean_difference": 0.083, "mean_absolute_difference_as_percent_of_the_mean_size": 12.8, "mean_absolute_difference_in_changes_between_members_as_percent_of_their_mean_size": 12.0}, "one-shot HSE06 against r²SCAN+rVV10": {"on_each_member's_sign": {"agree": 3, "disagree": 0}, "on_each_pair's_order": {"agree": 3, "disagree": 0}, "mean_difference": -0.0473, "mean_absolute_difference_as_percent_of_the_mean_size": 7.3, "mean_absolute_difference_in_changes_between_members_as_percent_of_their_mean_size": 12.3}}}, {"quantity": "the change in the top's vacuum level over the bottom's, with the dopants in the top layer, in eV", "methods_and_checks": ["Single points, in VASP unless another code is named, on r²SCAN+rVV10 structures that the learned potential PET-MAD searched, at 0 K with static nuclei. One-shot HSE06 is HSE06's energy and levels on r²SCAN+rVV10's orbitals, without self-consistency. Each member is in the lowest form that was found to keep its phase and its dopants' depth, and their sites in those needn't be alike. It hasn't been checked against measurements. A search with twice the effort, from another seed, found a lower form, by over 0.05 eV a cell, in 3 of 35 of the dopants' depths that keep their phase. The largest gain was 1.05 eV a cell, or 70% of their mean solution energy. A doped film often has several nearly tied forms, and which is lowest can change the vacuum's step by 1 eV, or as much as its whole size."], "members": [{"member": "TiO2", "r²SCAN+rVV10": -0.4, "r²SCAN": -0.4, "PBEsol": -0.39, "LDA": -0.4}, {"member": "SnO2", "r²SCAN+rVV10": 0.05, "r²SCAN": 0.05, "PBEsol": 0.05, "LDA": 0.05}, {"member": "GeO2", "r²SCAN+rVV10": -0.73, "r²SCAN": -0.73, "PBEsol": -0.66, "LDA": -0.67}], "agreement": {"margin": 0.05, "all methods": {"on_each_member's_sign": {"agree": 2, "disagree": 0, "too_close_to_tell": 1}, "on_each_pair's_order": {"agree": 3, "disagree": 0}}, "r²SCAN against r²SCAN+rVV10": {"on_each_member's_sign": {"agree": 2, "disagree": 0, "too_close_to_tell": 1}, "on_each_pair's_order": {"agree": 3, "disagree": 0}, "mean_difference": 0.0, "mean_absolute_difference_as_percent_of_the_mean_size": 0.0, "mean_absolute_difference_in_changes_between_members_as_percent_of_their_mean_size": 0.0}, "PBEsol against r²SCAN+rVV10": {"on_each_member's_sign": {"agree": 2, "disagree": 0, "too_close_to_tell": 1}, "on_each_pair's_order": {"agree": 3, "disagree": 0}, "mean_difference": 0.0267, "mean_absolute_difference_as_percent_of_the_mean_size": 6.8, "mean_absolute_difference_in_changes_between_members_as_percent_of_their_mean_size": 9.0}, "LDA against r²SCAN+rVV10": {"on_each_member's_sign": {"agree": 2, "disagree": 0, "too_close_to_tell": 1}, "on_each_pair's_order": {"agree": 3, "disagree": 0}, "mean_difference": 0.02, "mean_absolute_difference_as_percent_of_the_mean_size": 5.1, "mean_absolute_difference_in_changes_between_members_as_percent_of_their_mean_size": 7.7}}}]}